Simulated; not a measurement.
{"formula": "Tl2CdSiTe4", "space_group": "I-42m", "property": "spin–orbit splittings at the band edges", "method": {"name": "r²SCAN with spin–orbit coupling", "program": "dft", "known_error": "In our tests on 11 semiconductors with no atom heavier than tellurium, r²SCAN's split-off energies were typically 5% under the measured ones (in Carrier and Wei, arXiv:cond-mat/0403409), while its gaps are usually too narrow, and its spin splittings have had only one test against measurement (Sakano et al., arXiv:1205.3005)."}, "notes": ["The bands, and so the gap, were made self-consistent with spin–orbit coupling, with no atom moved.", "Coordinates of k are in the reciprocal axes of the conventional cell.", "The remaining notes are on the crystal's structure and ground state.", "Without spin–orbit coupling, a narrow gap in r²SCAN+rVV10 of a compound of Sb, Te, Hg or Tl can be too wide as well as too narrow.", "With spin–orbit coupling a gap in r²SCAN+rVV10 is usually too narrow, so it needn't be nearer the real one than the gap without."], "structure": {"cell": {"a": 8.445, "c": 7.063}, "sites": [["Tl", "4c", 0, 0.5, 0], ["Cd", "2a", 0, 0, 0], ["Si", "2b", 0, 0, 0.5], ["Te", "8i", 0.1701, 0.1701, 0.2828]], "relaxed_in": "r²SCAN+rVV10", "starting_structure": "a calculated one, made by putting other elements into a structure from the Materials Project or the Crystallography Open Database and relaxing it with the learned potential PET-OMat"}, "values": {"r²SCAN_gap_without_the_coupling_eV": 0.93, "r²SCAN_gap_with_the_coupling_eV": 0.7, "valence_top_at": "near k = (0.99, 0, 0.07)", "conduction_bottom_at": "near k = (0.99, 0, 0.07)", "valence_spin_splitting_meV": 0, "valence_spin_splitting_coefficient_α_eV_Å": 0.07, "conduction_spin_splitting_meV": 1}, "ground_state": {"method": "r²SCAN+rVV10", "program": "dft", "energy_above_hull_meV_per_atom": 0, "magnetic_order": "none"}, "notes_on_the_results": {"notes": ["Without the coupling, neither edge is a threefold level that lies clear of the other bands, so no split-off energy is given.", "Spins at the valence edge: the band's two branches lie within 1 meV of each other. Near the zone-boundary point k = (1, 0, 0) they part by 2αk, with a linear coefficient α of 0.07 eV Å across [0 0 1] and next to nothing along it. The spins turn the opposite way to k as k goes round the point, in Dresselhaus's pattern. Their component along any one axis makes up at most 50% of their squared length, with each direction of k weighted by its splitting squared. Rashba's pattern makes up 0% of the spins' squared length, with the same weights.", "Spins at the conduction edge: the band's two branches lie 1.3 meV apart. The edge lies 0.065 Å⁻¹ from the zone-boundary point k = (1, 0, 0), where time reversal makes them meet, and 3.3 meV lower than the band there. That is more than the splitting, so the edge has been moved by something else, and no linear coefficient describes it. Close to that point the band's branches part by 2αk, with α of 0.15 eV Å across [0 0 1] and next to nothing along it, which doesn't count as the edge's."]}, "run_times": {"this_property": ["r²SCAN single point, 2 runs (8 atoms): 9 s (32 k-points) and 17 s (192 k-points) on 4 vCPUs.", "r²SCAN single point with band energies, 2 runs (8 atoms, 5×5×5 k-mesh): 5 s (bands at 59 k-points) and 6 s (bands at 29 k-points) on 16 vCPUs (AMD EPYC).", "r²SCAN single point with band energies (8 atoms, 5×5×5 k-mesh, bands at 9 k-points): 16 s on 4 vCPUs (Intel Xeon 6975P-C).", "r²SCAN+SOC single point with band energies (8 atoms, 4×4×4 k-mesh, with a search for the band edges over many further k-points): 30 s on 16 vCPUs (AMD EPYC).", "Together these used 14 vCPU-minutes."]}}